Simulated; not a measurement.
{"formula": "BaSrPtGa", "space_group": "R3m", "property": "plasma frequency and Fermi velocity", "method": {"name": "r²SCAN+rVV10", "program": "The DFT code and BoltzTraP2 26.3.1", "known_error": "In our tests on 28 metals, its plasma frequencies missed the measured ones by 13% in the median and were mostly too high, most of all in the magnets Fe and FeSn, at 1.7 and 2.6 times the measured."}, "notes": ["BoltzTraP2 interpolated the bands from 438 irreducible k-points. The sums over the Fermi surface are at 300 K, without spin–orbit coupling. The plasma frequency is Drude's, unscreened. All electrons are taken to have one mean free path λ, which isn't calculated. Correlations that make electrons heavier are left out.", "These are the figures of the magnetic order that is given, and can change much with that order."], "caution": "The crystal's structure or ground state is in some doubt; see the notes after the results.", "values": {"plasma_frequency_eV": 3.33, "rms_fermi_velocity_1e5_m_per_s": 3.82, "resistivity_times_mean_free_path_1e-16_ohm_m2": 18.5, "lowest_plasma_frequency_eV": 2.38, "highest_plasma_frequency_eV": 3.71, "resistivity_times_mean_free_path_along_best_axis_1e-16_ohm_m2": 15.5, "resistivity_times_mean_free_path_along_worst_axis_1e-16_ohm_m2": 30.1, "spin_polarisation_of_current_percent": -8}, "structure": {"cell": {"a": 4.434, "c": 25.066}, "sites": [["Ba", "3a", 0, 0, 0], ["Sr", "3a", 0, 0, 0.1655], ["Pt", "3a", 0, 0, 0.4195], ["Ga", "3a", 0, 0, 0.7534]], "relaxed_in": "r²SCAN+rVV10", "starting_structure": "a calculated one from the Alexandria database"}, "ground_state": {"method": "r²SCAN+rVV10", "program": "dft", "energy_above_hull_meV_per_atom": 37, "magnetic_order": "ferromagnetic", "kind_of_order_is_decided_in_this_method": false}, "notes_on_the_results": {"notes": ["The plasma frequency is 3.71 eV in the ab plane and 2.38 along c, with a root mean square of 3.33.", "The resistivity times λ is 15.5 × 10⁻¹⁶ Ω m² in the ab plane and 30.1 along c, with a harmonic mean of 18.5.", "The mean plasma frequency is 2.26 eV for the majority spin and 2.44 eV for the minority spin, which add in squares. In these sums the two spins have 0.50 and 0.53 states per eV and atom, with root-mean-square velocities of 3.73 and 3.91 × 10⁵ m/s. With one relaxation time, the current's spin polarisation is 8%, in favour of the minority spin.", "The remaining notes are on the crystal's structure and ground state.", "The magnetic order is undecided, since no order with opposed spins was tried. DFT often gives a metal weak moments that the real one lacks, so this one's may not be real."]}, "run_times": {"this_property": ["r²SCAN+rVV10 single point with band energies, 5 runs (4 atoms, 1,728 k-points, spin-polarised): from 37 s (bands at 169 k-points) to 58 s (bands at 320 k-points) on 16 vCPUs (AMD EPYC), summing to 3.9 min.", "BoltzTraP2, band interpolation and Boltzmann transport, 3 runs (4 atoms, 6 bands): from 6 s (66 irreducible k-points) to 7 s (438 irreducible k-points) on 4 vCPUs (AMD EPYC), summing to 20 s.", "Together these used 64 vCPU-minutes."]}}